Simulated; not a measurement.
{"formula": "La3CuGe3", "space_group": "Imm2", "property": "orbital make-up of the electronic states", "method": {"name": "r²SCAN, with Löwdin's projections of the states", "program": "our DFT code", "known_error": "In our tests on 61 crystals, our DFT code and VASP agreed within 0.05 eV on a centre and 1 point on a share nine times in ten, but another choice of orbitals often changes a share by 10 to 60% of itself, and typically moves a centre by 0.1 eV, or by 0.3 for an early metal's d and 0.7 for a metal's p."}, "notes": ["Our DFT code projects the states on free atoms' orbitals, made orthogonal by Löwdin's method, and our own script averages over energy, so counts and shares are approximate.", "A shell's centre is the mean energy of the middle 80% of its filled states, over all its element's atoms, and its marks are the means around their 10% and 90% points. Its count includes its share of the bonds, so a formally empty shell has one too.", "Energies are from the Fermi level, and states are counted down to −12 eV, or −17 for La 5d, Ge 4s and Ge 4p. A shell may have gaps between its marks, so its centre is a mean and needn't be a level. Weight in a distant band can pull a mark far out, and the centre too.", "Densities of states are of both spins, and are converged to about 5%, except beside narrow peaks and in dips. Those at the Fermi level are averaged over about 0.1 eV, so beside a steep edge they take in its tail.", "The rest of the states lies in shells that aren't named, such as most elements' outer s, or in no orbital, as between the atoms. Most metals' empty p shells aren't projected on, so their neighbours' counts and shares take in part of that weight.", "The d shell of La is wide enough to take in part of the neighbours' states, so its weight in the filled states and at the Fermi level can be too high.", "The f shell of La is empty in the free atom, so its count is mixed in from other states, and its weight in the filled states and at the Fermi level depends much on the projection.", "The remaining notes are on the crystal's structure and ground state.", "r²SCAN can give a metal moments that are too large, or that the real one lacks, and can choose the wrong order."], "values": {"filled_shells": {"La 5d": {"electrons_per_atom": 2.1, "centre_eV": -1.89, "lower_mark_eV": -6.6, "upper_mark_eV": -0.2}, "La 4f": {"electrons_per_atom": 0.1, "centre_eV": -1.52, "lower_mark_eV": -4.8, "upper_mark_eV": -0.2}, "Cu 3d": {"electrons_per_atom": 9.7, "centre_eV": -3.31, "lower_mark_eV": -3.7, "upper_mark_eV": -2.4}, "Ge 4s": {"electrons_per_atom": 1.4, "centre_eV": -8.42, "lower_mark_eV": -10.3, "upper_mark_eV": -5.1}, "Ge 4p": {"electrons_per_atom": 2.9, "centre_eV": -2.34, "lower_mark_eV": -5.2, "upper_mark_eV": -0.8}}, "states_at_the_fermi_level_per_eV_per_atom": 0.46, "mean_states_per_eV_per_atom_in_ranges_from_the_fermi_level": {"−1.5 to 0 eV": 0.7, "−0.3 to 0 eV": 0.57, "0 to 0.3 eV": 0.44, "0 to 1.5 eV": 0.6}, "shares_at_the_fermi_level_percent": {"La 5d": 66, "Ge 4p": 16, "La 4f": 6, "Cu 3d": 3, "Ge 4s": 2, "the rest": 8}, "states_at_the_fermi_level_per_eV_per_atom_of_its_element": {"La 5d": 0.72, "La 4f": 0.062, "Cu 3d": 0.081, "Ge 4s": 0.018, "Ge 4p": 0.17}}, "structure": {"cell": {"a": 4.191, "b": 4.456, "c": 18.772}, "sites": [["La", "2a", 0, 0, 0], ["La", "2a", 0, 0, 0.367], ["La", "2b", 0, 0.5, 0.6842], ["Cu", "2b", 0, 0.5, 0.2519], ["Ge", "2a", 0, 0, 0.542], ["Ge", "2a", 0, 0, 0.8194], ["Ge", "2b", 0, 0.5, 0.1258]], "relaxed_in": "r²SCAN", "starting_structure": "a calculated one from the Alexandria database"}, "ground_state": {"method": "r²SCAN", "program": "our DFT code", "energy_above_hull_meV_per_atom": 48, "magnetic_order": "antiferromagnetic"}, "notes_on_the_results": {"notes": ["Within 1.5 eV of the Fermi level the density of states, per eV and atom and averaged over about 0.1 eV, is highest (1.04) at −0.90 eV. It stays above half of that from −2.23 to −0.63 eV, which reaches beyond those 1.5 eV. Within 1.5 eV of the Fermi level it is lowest (0.38) at +0.95 eV."]}, "run_times": {"this_property": ["Our DFT code, r²SCAN single point with density of states, 2 runs (14 atoms, 216 k-points, 960-point k-mesh for the density of states, spin-polarised): 4.7 to 4.9 min each on 16 vCPUs (AMD EPYC)."]}}